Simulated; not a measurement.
{"material": "amorphous Ga₆₁Si₂₄In₈Zn₇ oxide", "family": "amorphous oxide semiconductors", "design": {"base": "Ga", "second": "Zn", "second_percent": 7, "third": "In", "third_percent": 8, "fourth": "Si", "fourth_percent": 24}, "nominal_atomic_percent": {"Ga": 23.6, "In": 3.09, "O": 61.32, "Si": 9.28, "Zn": 2.71}, "method": "The learned potential PET-MAD-S 1.6 cooled 6 melts of about 97 atoms (starting temperature 3300 to 4100 K) at 72 to 91 K/ps, with its pressure corrected to DFT's, to 45% of their starting temperature, and then to 300 K in a few ps. r²SCAN+rVV10 then relaxed each glass's atoms and volume at 0 K. Springs kept the hot anions from pairing. So fast a quench leaves more disorder than a real glass has, and the composition may really crystallise or unmix. VASP then calculated the cells in r²SCAN+rVV10 at one k-point, without spin. A cell counts as relaxed if no force is over 0.15 eV/Å. A learned potential proposes how the ions follow a strain or a field, and directions in which it slides are pinned. That can leave one cell's modulus a fifth too high. The moduli are Voigt's averages, an upper bound. Neighbours are counted within 1.32 times the cation's usual distance to its three nearest anions, and their means are over the cations. The mean bond length averages each kind of bond's median. The formation energy is from the elements' crystals and molecules, whose runs had their own cutoff and k-meshes, with no correction. The electrons' responses are plain r²SCAN's. The spectrum is of independent electrons on a finer mesh, with the empty bands raised by HSE06's shift. Tauc's line is fitted where α is 30,000 to 200,000 per cm, and no gap is given where it ends well below the cells' lowest transitions. The index is at 633 nm, from ε∞ in a finite field, with that spectrum's dispersion.", "check_against_measurements": {"summary": "Against measurements on dense films and bulk glasses of oxides and oxynitrides, this method's mean error, and its root-mean-square error in a change, were: density 1% low and 5% (45 cases); Young's modulus 18% low and 21% (29 cases); index 1% high and 3% (34 cases); dielectric constant κ 3% low and 37% (76 cases); Tauc gap 13% low and 23% (31 cases, and 1 with no value). Over amorphous materials of all sorts, they were 1% high and 2% for 50 bond lengths, and 1% high and 13% for 53 coordination numbers. No formation energy or thermal conductivity was compared.", "properties": {"density": {"bar": "met", "least_change_taken_as_resolved": "12%"}, "Young's modulus": {"bar": "missed, with an error in a change of 21% (23% among films), against a bar of 11% and 64% for predicting no change", "least_change_taken_as_resolved": "26%"}, "refractive index": {"bar": "missed, with an error in a change of 4.1% among films, against a bar of 3.5% and 19% for predicting no change", "least_change_taken_as_resolved": "7%"}, "dielectric constant κ": {"bar": "missed, with an error in a change of 37% (45% among films), against a bar of 15% and 90% for predicting no change", "least_change_taken_as_resolved": "57%"}, "mean bond length": {"bar": "missed, with an error in a change of 2.7% among films, against a bar of 2% and 22% for predicting no change", "least_change_taken_as_resolved": "4%"}, "mean coordination number": {"bar": "missed, with an error in a change of 13% (15% among films), against a bar of 10% and 69% for predicting no change", "least_change_taken_as_resolved": "17%"}}}, "density_g_per_cm3": {"mean": 4.495, "standard_error": 0.04, "cells": 6}, "youngs_modulus_gpa": {"mean": 94.295, "standard_error": 2.736, "cells": 6}, "refractive_index": {"mean": 1.773, "standard_error": 0.007, "cells": 4}, "static_dielectric_constant": {"mean": 9.011, "standard_error": 0.373, "cells": 4}, "tauc_gap_ev": {"mean": 3.729, "standard_error": 0.076, "cells": 4}, "mean_coordination": {"mean": 4.469, "standard_error": 0.028, "cells": 6}, "mean_bond_length_angstrom": {"mean": 1.866, "standard_error": 0.002, "cells": 6}, "formation_energy_ev_per_atom": {"mean": -2.21, "standard_error": 0.005, "cells": 6}, "reuss_lower_bound_on_youngs_modulus_gpa": 87.021, "neighbours": {"Ga": {"O": {"number": 4.486, "median_distance_angstrom": 1.885}}, "In": {"O": {"number": 5.556, "median_distance_angstrom": 2.144}}, "O": {"Ga": {"number": 1.729, "median_distance_angstrom": 1.885}, "In": {"number": 0.279, "median_distance_angstrom": 2.144}, "Si": {"number": 0.606, "median_distance_angstrom": 1.632}, "Zn": {"number": 0.207, "median_distance_angstrom": 2.02}}, "Si": {"O": {"number": 4.019, "median_distance_angstrom": 1.632}}, "Zn": {"O": {"number": 4.625, "median_distance_angstrom": 2.02}}}, "spectrum": {"note": "Near and below the gap it includes the defect states that so fast a quench leaves.", "photon_energy_ev": [2.7, 3.2, 3.7, 4.2, 4.7, 5.2, 5.7, 6.2, 6.7], "epsilon_2": [0.0, 0.003, 0.008, 0.045, 0.244, 0.468, 0.727, 0.904, 1.108]}, "notes_on_the_results": {"remarks": ["HSE06's highest filled and lowest empty levels at Γ, which may be a defect's, lie 3.83, 3.80, 3.58, 3.10 eV apart in the cells. It puts the six levels on each side of the gap 1.26 eV further apart, on average, than r²SCAN does.", "Tauc's line is fitted to the cells' mean r²SCAN spectrum of independent electrons, raised by that much, where α is 30,000 to 200,000 cm⁻¹. α first reaches 10,000 cm⁻¹ at 4.30 eV and 100,000 cm⁻¹ at 5.65 eV.", "The cells' own indices are 1.794, 1.771, 1.761, 1.765, and those cells' mean density is 4.463 g/cm³."]}, "run_times": ["melt and quench on the learned potential PET-MAD-S 1.6 (with VASP's single points, to correct its pressure), 6 runs (96 to 98 atoms): 1,970 to 3,401 s each on 16 vCPUs (AMD EPYC, Intel Xeon).", "r²SCAN+rVV10 relaxation in VASP, 6 runs (96 to 98 atoms): 657 to 4,514 s each on 16 vCPUs (AMD EPYC, Intel Xeon).", "r²SCAN response to a field in VASP, 4 runs (96 to 98 atoms): 941 to 2,400 s each on 16 vCPUs (AMD EPYC, Intel Xeon).", "r²SCAN+rVV10 force constants in VASP, 4 runs (96 to 98 atoms): 1,223 to 1,534 s each on 16 vCPUs (AMD EPYC, Intel Xeon).", "r²SCAN+rVV10 elastic constants in VASP, 6 runs (96 to 98 atoms): 1,931 to 4,830 s each on 16 vCPUs (AMD EPYC, Intel Xeon).", "HSE06 levels in VASP, 4 runs (96 to 98 atoms): 314 to 437 s each on 16 vCPUs (AMD EPYC).", "r²SCAN optical spectrum in VASP, 4 runs (96 to 98 atoms): 1,167 to 2,805 s each on 16 vCPUs (AMD EPYC, Intel Xeon)."]}